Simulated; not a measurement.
{"formula": "BiIn2CrO6", "space_group": "R3", "property": "band gap and magnetic moments under pressure", "method": {"name": "r²SCAN+U (U = 1 eV on Cr), from cells of slightly less and more volume with the shape and atoms relaxed, at 0 K", "program": "dft", "known_error": "In our tests of r²SCAN on nine mostly stiff crystals without moments, the gap's dE/d ln V was on average 1.0 eV from the measured one and its dE/dP 7 meV per GPa, though a soft crystal's error per GPa can be many times that, and those tests say nothing of a magnet's slopes."}, "notes": ["The slopes leave out spin–orbit coupling, which can change them.", "The remaining notes are on the crystal's structure and ground state.", "In our tests on oxides, the gap in r²SCAN with a U missed measured ones by 0.5 eV on average, and was about as often too wide as too narrow.", "With spin–orbit coupling a gap in r²SCAN+U is usually too narrow, so it needn't be nearer the real one than the gap without.", "r²SCAN+U can choose the wrong magnetic order, or give one to a crystal that really has none."], "caution": "Some of these results are doubtful; see the notes after them.", "values": {"gap_slope_with_pressure_meV_per_GPa": 8.7, "gap_slope_with_log_volume_eV": -1.42, "least_direct_gap_slope_with_log_volume_eV": null, "log_moment_slope_with_log_volume": 0.18, "hydrostatic_bulk_modulus_GPa": 164}, "structure": {"cell": {"a": 5.516, "c": 14.617}, "sites": [["Bi", "3a", 0, 0, 0], ["In", "3a", 0, 0, 0.2158], ["In", "3a", 0, 0, 0.7292], ["Cr", "3a", 0, 0, 0.521], ["O", "9b", 0.0059, 0.6487, 0.7874], ["O", "9b", 0.0732, 0.3792, 0.278]], "relaxed_in": "r²SCAN+U (U = 1 eV on Cr)", "starting_structure": "a calculated one from the Alexandria database"}, "ground_state": {"method": "r²SCAN+U", "program": "dft", "energy_above_hull_meV_per_atom": 98, "band_gap_eV": 2.61, "band_gap_with_spin_orbit_eV": 2.33, "magnetic_order": "antiferromagnetic"}, "notes_on_the_results": {"notes": ["With 2% less and more volume (steps of 0.02 in ln V), and the shape and atoms relaxed, in the same magnetic order, the pressure changes by +3.39 and −3.15 GPa, which is a bulk modulus of 164 GPa. Each 1% of volume changes a by 0.24% and c by 0.53%.", "The r²SCAN+U gap changes by +28 meV when squeezed and by −29 meV when stretched, so dE/d ln V is −1.42 eV and dE/dP is 8.7 meV per GPa.", "The least direct gap changes by −34 meV when squeezed and by −22 meV when stretched. Those make no single slope. The squeezed side alone gives a dE/d ln V of 1.70 eV and the stretched side −1.09, and neither counts as a result.", "The integral of the spin density's size, which is 0.32 μB per atom, changes by −0.36% when squeezed and by +0.38% when stretched, so d ln m/d ln V is 0.18."]}, "run_times": {"this_property": ["r²SCAN+U relaxation in a fixed cell, 5 runs (20 atoms, 196 k-points, spin-polarised): from 21 s (2 steps) to 46 s (5 steps) on 16 vCPUs (AMD EPYC), summing to 2.7 min.", "r²SCAN+U single point with band energies, 3 runs (20 atoms, 196 k-points, bands at 43 k-points, spin-polarised): 21 to 25 s each on 16 vCPUs (AMD EPYC), summing to 70 s.", "Together these used 62 vCPU-minutes."]}}